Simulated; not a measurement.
{"formula": "Mg2TiO4", "space_group": "P4_122", "property": "Pockels effect", "method": {"name": "r²SCAN perturbation theory for χ⁽²⁾, the Raman tensors, the Born charges and the vibrations at Γ, in a clamped cell at 0 K and at low optical frequency", "program": "The DFT code, with our own scripts for combining those by Veithen, Gonze and Ghosez's formula", "known_error": "In our tests on ten bulk crystals with gaps over 1.5 eV in r²SCAN, a main entry was typically 16% from the measured one and 0.6 to 1.3 times it, but three or four times off against films of AlN and GaN, and other entries were rougher."}, "notes": ["r is in Voigt's notation, with x, y and z along a, b and c. Symmetry gives the entries that aren't listed, and all change sign in the inverted crystal.", "Each largest value is over all polarisations of the light and directions of the field. The field's sense, which isn't given, is the one that makes r positive, and its parts' signs follow that.", "A field E changes the refractive index n by −n³rE/2.", "The remaining notes are on the crystal's structure and ground state.", "In a wide-gap oxide of Ti, V, Nb, Ta, Mo or W, the gap in r²SCAN is typically 0 to 15% below the measured edge of absorption, by our tests."], "structure": {"cell": {"a": 5.978, "c": 8.395}, "sites": [["Mg", "4a", 0, 0.2484, 0], ["Mg", "4c", 0.2521, 0.2521, 0.375], ["Ti", "4b", 0.5, 0.2365, 0], ["O", "8d", 0.0265, 0.2627, 0.7523], ["O", "8d", 0.2607, 0.4831, 0.9834]], "relaxed_in": "r²SCAN", "starting_structure": "a calculated one from the Materials Cloud three-dimensional crystals database, as copied in the data set Massive Atomic Diversity"}, "values": {"largest_r_pm_per_V": 0.34, "largest_n3r_pm_per_V": 2.5, "largest_n3r_over_the_permittivity_along_the_field_pm_per_V": 0.19, "of_the_largest_r": {"light_polarised": "at θ = 45° from z, at any φ", "field": "at θ = 90° from z and at the light's φ plus 90°", "electrons_part_pm_per_V": 0.0, "ions_part_pm_per_V": 0.34, "clamped_permittivity_along_the_field": 13.0, "vibrations_that_give_most": [{"frequency_cm-1": 406, "part_pm_per_V": 0.35, "kinetic_energy": "54% on O and 42% on Mg"}, {"frequency_cm-1": 336, "part_pm_per_V": 0.19, "kinetic_energy": "67% on O, 18% on Mg and 15% on Ti"}]}, "r_pm_per_V": {"r41": -0.34}, "electrons_parts_pm_per_V": {"r41": 0.0}, "ions_parts_pm_per_V": {"r41": -0.34}, "refractive_indices_for_light_polarised": {"across c": 1.938, "along c": 1.965}}, "measured": ["Measured on Mg2TiO4 (cubic, Fd-3m): refractive index 1.959 (at 589 nm)."], "ground_state": {"method": "r²SCAN", "program": "dft", "energy_above_hull_meV_per_atom": 5, "magnetic_order": "none"}, "notes_on_the_results": {"notes": ["The electrons' response keeps r²SCAN's own gap, which is about 4.0 eV on its k-mesh, though a mesh can miss the band edges. The cell is clamped, as above its acoustic resonances, so the part that a piezoelectric strain adds is left out.", "The product n³r is largest for about the same light and field as r.", "The ratio of n³r to the clamped permittivity along the field is largest for about the same light and field as r."]}, "run_times": {"this_property": ["r²SCAN DFPT Raman tensors and χ⁽²⁾ with their ground state (28 atoms, 18 k-points, 4×4×4 k-mesh for the field's response in a reduced basis): 6.6 min on 16 vCPUs (AMD EPYC).", "r²SCAN DFPT Γ-point phonons, permittivity and Born charges with their ground state (28 atoms, 36 k-points): 5.8 min on 16 vCPUs (AMD EPYC).", "Together these used 3.3 vCPU-hours."]}}